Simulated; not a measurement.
{"material": "amorphous Hf₀.₆Ga₀.₄O₁.₁N₀.₄₇ on InAs", "family": "amorphous insulators on silicon, germanium and other cubic channels", "design": {"channel": "InAs", "host": "Hf", "guest": "Ga", "share": 0.4, "nitrogen": 0.3}, "what": "one periodic stack of amorphous Hf₀.₆Ga₀.₄O₁.₁N₀.₄₇ and InAs(001), with two interfaces", "formula": "Ga26Hf39In48As40N34O78", "method": "A stack is periodic, with two abrupt interfaces on InAs(001), and has no native oxide, interlayer, hydrogen or fixed charge. Both of the channel's faces end in In. The insulator has just enough extra anions to take the electrons of the faces' cut bonds. The insulator was melted and quenched between the faces by the learned potential PET-MAD, with every mass set to 25 u, under restraints that keep the channel whole, its back bonds free of anions, the anions apart and the film unpolarised. Then r²SCAN relaxed it for up to about eight steps at one k-point, with the channel's inner planes held, and lined up the two sides by the potentials at their atoms. The insulator's edges are medians over 6 cells of the glass alone, which PET-MAD quenched and r²SCAN relaxed. They are from PBE0 with 1/ε∞ of exact exchange, in one snapshot of PET-MAD's zero-point and 300 K vibrations. The channel's edges are HSE06's at r²SCAN's lattice, with the valence edge raised as spin–orbit coupling raises r²SCAN's. The code is our DFT code, but for the channel's lattice and spin–orbit shift and the glass's ε∞, which are VASP's.", "check_against_measurements": {"summary": "This method failed its check, against internal photoemission from one group on 12 channels and photoemission from seven groups on silicon. Between channels, a change in the insulator's conduction edge over the channel's valence edge was 0.68 eV off (root mean square), where 0.5 was allowed and predicting no change gives 0.70. A change of insulator was 0.69 eV off for electrons, against 0.64, and 0.87 for holes, against 0.92. Without silica, both were about twice as far off as predicting no change. Against internal photoemission, the conduction edges of insulators other than silica lay 0.5 eV too low on silicon, on average, and 0.5 eV too high on germanium. Barriers for holes were 0.7 eV too high on average, and Al₂O₃'s and HfO₂'s on silicon 0.9 to 2.3 eV too high. Nine of the alloy channels weren't compared, SiGe among them. The channel's gap, which the barrier for electrons subtracts, is unchecked, as are the density, the permittivity and the bonds.", "properties": {}}, "caveats": ["The potential feels no long-range field, and it sets where the ions near the interface end up, and so the interface's dipole. Melting eight pairs again in r²SCAN moved their mean barriers by up to 0.7 eV, and the standard errors leave that out.", "A stack has a gap if r²SCAN gives it over 0.3 eV at its one k-point. The others are averaged in, and the mean is unsound if they are the majority.", "By our own rule, a cell is partly crystallised if its cations' strongest Bragg peak is over half a perfect crystal's. Glassy ones have 0.15 to 0.4 of it, and some lie between.", "The hybrid's gaps of these glasses can miss those of real films by about 2 eV either way. Silica's is 9.9 eV against a measured 8.9 (Afanas'ev and Stesmans, 2000)."], "this_stack": {"electron_barrier_ev": 2.758, "hole_barrier_ev": 1.321, "r2scan_gap_at_one_k_point_ev": 1.036}, "mean_of_all_stacks": {"electron_barrier_ev": 2.552, "hole_barrier_ev": 1.527, "percent_with_a_gap": 90.0}, "partly_crystallised": false, "strongest_bragg_peak_of_the_cations": 0.197, "mean_atom_of_the_channel_faces": {"bonds_to_insulator_anions": 2.375, "bonds_to_insulator_cations": 0.375, "bonds_along_the_face": 0.0, "share_with_under_four_bonds": 0.0}, "largest_force_left_ev_angstrom": 0.138, "quench_ps": 13.8, "structure_from_learned_potential": {"lattice_angstrom": [[12.219, 0.0, 0.0], [0.0, 12.219, 0.0], [0.0, 0.0, 33.555]], "sites_fractional": [["In", 0.9958, 0.0183, 0.4454], ["In", 0.2892, 0.2683, 0.4633], ["In", 0.9757, 0.4735, 0.4532], ["In", 0.3132, 0.8177, 0.4596], ["In", 0.5315, 0.0384, 0.4557], ["In", 0.742, 0.2406, 0.458], ["In", 0.4907, 0.5064, 0.4522], ["In", 0.772, 0.778, 0.4671], ["As", 0.132, 0.366, 0.4139], ["As", 0.3867, 0.1387, 0.4102], ["As", 0.1395, 0.8819, 0.4124], ["As", 0.3776, 0.6483, 0.4108], ["As", 0.6284, 0.3804, 0.4124], ["As", 0.8689, 0.1402, 0.403], ["As", 0.6399, 0.8846, 0.4138], ["As", 0.8766, 0.635, 0.4138], ["In", 0.0087, 0.2572, 0.3623], ["In", 0.2556, 0.0067, 0.3645], ["In", 0.0092, 0.7527, 0.366], ["In", 0.2515, 0.5061, 0.3665], ["In", 0.5081, 0.2588, 0.363], ["In", 0.7524, 0.0006, 0.3622], ["In", 0.5102, 0.7598, 0.3647], ["In", 0.7553, 0.5078, 0.3653], ["As", 0.125, 0.125, 0.3186], ["As", 0.375, 0.375, 0.3186], ["As", 0.125, 0.625, 0.3186], ["As", 0.375, 0.875, 0.3186], ["As", 0.625, 0.125, 0.3186], ["As", 0.875, 0.375, 0.3186], ["As", 0.625, 0.625, 0.3186], ["As", 0.875, 0.875, 0.3186], ["In", 0.0, 0.0, 0.2731], ["In", 0.25, 0.25, 0.2731], ["In", 0.0, 0.5, 0.2731], ["In", 0.25, 0.75, 0.2731], ["In", 0.5, 0.0, 0.2731], ["In", 0.75, 0.25, 0.2731], ["In", 0.5, 0.5, 0.2731], ["In", 0.75, 0.75, 0.2731], ["As", 0.125, 0.375, 0.2276], ["As", 0.375, 0.125, 0.2276], ["As", 0.125, 0.875, 0.2276], ["As", 0.375, 0.625, 0.2276], ["As", 0.625, 0.375, 0.2276], ["As", 0.875, 0.125, 0.2276], ["As", 0.625, 0.875, 0.2276], ["As", 0.875, 0.625, 0.2276], ["In", 0.0, 0.25, 0.1821], ["In", 0.25, 0.0, 0.1821], ["In", 0.0, 0.75, 0.1821], ["In", 0.25, 0.5, 0.1821], ["In", 0.5, 0.25, 0.1821], ["In", 0.75, 0.0, 0.1821], ["In", 0.5, 0.75, 0.1821], ["In", 0.75, 0.5, 0.1821], ["As", 0.125, 0.125, 0.1366], ["As", 0.375, 0.375, 0.1366], ["As", 0.125, 0.625, 0.1366], ["As", 0.375, 0.875, 0.1366], ["As", 0.625, 0.125, 0.1366], ["As", 0.875, 0.375, 0.1366], ["As", 0.625, 0.625, 0.1366], ["As", 0.875, 0.875, 0.1366], ["In", 0.9997, 0.9941, 0.0886], ["In", 0.2513, 0.2499, 0.0939], ["In", 0.9991, 0.4985, 0.096], ["In", 0.2419, 0.7573, 0.0909], ["In", 0.5057, 0.9988, 0.0888], ["In", 0.7398, 0.2543, 0.0882], ["In", 0.4916, 0.5094, 0.092], ["In", 0.7366, 0.7634, 0.092], ["As", 0.1076, 0.361, 0.0531], ["As", 0.3751, 0.1352, 0.0454], ["As", 0.119, 0.8666, 0.0386], ["As", 0.3645, 0.6331, 0.0451], ["As", 0.6056, 0.3861, 0.043], ["As", 0.8568, 0.1046, 0.0403], ["As", 0.6041, 0.8601, 0.0384], ["As", 0.8971, 0.6457, 0.0555], ["In", 0.0099, 0.2141, 0.0057], ["In", 0.2341, 0.0212, 0.0024], ["In", 0.0165, 0.6991, 0.9913], ["In", 0.2271, 0.4944, 0.012], ["In", 0.437, 0.2931, 0.9964], ["In", 0.7756, 0.9327, 0.9971], ["In", 0.4188, 0.7837, 0.9871], ["In", 0.7479, 0.5393, 0.0214], ["O", 0.1262, 0.4542, 0.6246], ["O", 0.2088, 0.2317, 0.6059], ["N", 0.1226, 0.1361, 0.6654], ["O", 0.3509, 0.5861, 0.5498], ["Hf", 0.6581, 0.4313, 0.945], ["O", 0.7704, 0.2405, 0.5649], ["Hf", 0.7624, 0.4983, 0.5286], ["Ga", 0.5432, 0.8723, 0.5363], ["O", 0.4062, 0.5712, 0.705], ["O", 0.8002, 0.6004, 0.8798], ["Ga", 0.4541, 0.4088, 0.8917], ["Ga", 0.3801, 0.011, 0.8228], ["O", 0.1458, 0.5881, 0.9677], ["Hf", 0.7655, 0.0143, 0.5154], ["Hf", 0.023, 0.5211, 0.6701], ["Hf", 0.2807, 0.7537, 0.5644], ["O", 0.4167, 0.6306, 0.9502], ["O", 0.9008, 0.061, 0.7038], ["Hf", 0.7848, 0.7208, 0.9336], ["N", 0.4318, 0.003, 0.8773], ["O", 0.9595, 0.0482, 0.9035], ["Ga", 0.6854, 0.5185, 0.8575], ["Hf", 0.9077, 0.4208, 0.9347], ["N", 0.1408, 0.6154, 0.5699], ["O", 0.3376, 0.4408, 0.4758], ["O", 0.5623, 0.5837, 0.5001], ["Hf", 0.0077, 0.9725, 0.5386], ["Hf", 0.239, 0.541, 0.5081], ["O", 0.2626, 0.7745, 0.9508], ["Hf", 0.7434, 0.7644, 0.8419], ["N", 0.3055, 0.6077, 0.7972], ["Ga", 0.1585, 0.0001, 0.8127], ["Ga", 0.779, 0.1248, 0.7399], ["Ga", 0.6609, 0.5875, 0.767], ["Hf", 0.2312, 0.7275, 0.8267], ["Hf", 0.5093, 0.6852, 0.6937], ["Ga", 0.8882, 0.2675, 0.5299], ["O", 0.4628, 0.7583, 0.5603], ["N", 0.3471, 0.5239, 0.8877], ["O", 0.8074, 0.4229, 0.9811], ["O", 0.8907, 0.4745, 0.5644], ["Hf", 0.9143, 0.0787, 0.8441], ["O", 0.485, 0.8254, 0.9268], ["O", 0.6113, 0.1031, 0.9148], ["O", 0.8342, 0.7784, 0.7946], ["Hf", 0.1984, 0.9867, 0.6256], ["Hf", 0.4691, 0.1484, 0.7298], ["N", 0.1221, 0.2112, 0.7499], ["N", 0.5167, 0.0014, 0.5672], ["O", 0.2739, 0.8865, 0.8144], ["Hf", 0.2654, 0.2931, 0.7644], ["Ga", 0.2918, 0.5705, 0.7419], ["N", 0.2236, 0.4317, 0.7343], ["O", 0.1366, 0.6662, 0.876], ["O", 0.3372, 0.3835, 0.6416], ["O", 0.4743, 0.4252, 0.8304], ["O", 0.0248, 0.9506, 0.835], ["O", 0.8789, 0.9263, 0.4845], ["O", 0.4085, 0.808, 0.6775], ["N", 0.6407, 0.2103, 0.7545], ["O", 0.6201, 0.4417, 0.7522], ["O", 0.8741, 0.5362, 0.6542], ["Ga", 0.0626, 0.1907, 0.5978], ["Hf", 0.0374, 0.729, 0.5947], ["Ga", 0.3306, 0.489, 0.8315], ["O", 0.4336, 0.2724, 0.7732], ["Ga", 0.1053, 0.0918, 0.9164], ["Ga", 0.2701, 0.2275, 0.8568], ["O", 0.2855, 0.364, 0.9741], ["O", 0.3599, 0.9537, 0.9685], ["N", 0.1737, 0.8251, 0.6109], ["O", 0.9677, 0.8255, 0.7319], ["O", 0.8109, 0.5655, 0.7594], ["O", 0.734, 0.4133, 0.8218], ["O", 0.8114, 0.6487, 0.508], ["Hf", 0.1305, 0.8326, 0.7362], ["O", 0.2257, 0.7014, 0.7206], ["N", 0.3121, 0.2161, 0.709], ["Hf", 0.2385, 0.7493, 0.6612], ["N", 0.636, 0.1384, 0.4982], ["Ga", 0.0133, 0.8993, 0.8895], ["Hf", 0.2876, 0.5067, 0.6016], ["Ga", 0.9542, 0.9833, 0.7474], ["N", 0.1976, 0.9129, 0.6844], ["Hf", 0.4887, 0.6616, 0.9002], ["O", 0.5891, 0.6952, 0.7426], ["N", 0.7663, 0.339, 0.9108], ["N", 0.3175, 0.1843, 0.5181], ["O", 0.0965, 0.7415, 0.7894], ["O", 0.5305, 0.2714, 0.6855], ["Hf", 0.5739, 0.3245, 0.7989], ["O", 0.0052, 0.4578, 0.8846], ["N", 0.5807, 0.5085, 0.8975], ["O", 0.3407, 0.7456, 0.8778], ["O", 0.5183, 0.3455, 0.9462], ["N", 0.228, 0.4163, 0.5531], ["N", 0.2333, 0.3625, 0.8253], ["Ga", 0.069, 0.418, 0.7425], ["O", 0.8703, 0.7228, 0.5961], ["O", 0.6936, 0.0903, 0.6296], ["Hf", 0.3186, 0.8988, 0.9129], ["O", 0.9287, 0.5991, 0.9396], ["O", 0.0875, 0.6686, 0.6543], ["Hf", 0.6674, 0.3317, 0.7098], ["O", 0.7174, 0.8888, 0.9408], ["Ga", 0.9947, 0.2189, 0.7792], ["O", 0.0056, 0.2099, 0.8387], ["O", 0.4927, 0.0525, 0.789], ["O", 0.865, 0.1529, 0.4953], ["O", 0.4733, 0.4946, 0.5997], ["O", 0.517, 0.048, 0.6817], ["N", 0.0432, 0.3561, 0.6891], ["O", 0.647, 0.7359, 0.8958], ["O", 0.6953, 0.5999, 0.9638], ["N", 0.6848, 0.5995, 0.5734], ["Hf", 0.5205, 0.6028, 0.5554], ["O", 0.2508, 0.7157, 0.5048], ["Hf", 0.3772, 0.0291, 0.5347], ["O", 0.0763, 0.501, 0.5031], ["O", 0.8159, 0.2597, 0.7068], ["O", 0.9269, 0.1951, 0.6247], ["N", 0.6941, 0.8459, 0.5257], ["O", 0.6341, 0.6606, 0.6578], ["O", 0.0859, 0.0426, 0.4955], ["N", 0.1389, 0.1408, 0.9711], ["Hf", 0.5375, 0.0842, 0.6194], ["O", 0.5808, 0.2304, 0.8495], ["Hf", 0.5984, 0.9273, 0.9005], ["Hf", 0.2499, 0.6332, 0.9223], ["Hf", 0.1992, 0.0809, 0.7172], ["Hf", 0.7296, 0.5615, 0.6306], ["O", 0.086, 0.046, 0.5851], ["Hf", 0.079, 0.3513, 0.8489], ["O", 0.7191, 0.992, 0.7572], ["O", 0.3539, 0.0162, 0.7311], ["N", 0.8579, 0.0178, 0.5632], ["N", 0.9851, 0.3744, 0.7888], ["Ga", 0.178, 0.2839, 0.9478], ["O", 0.3216, 0.6637, 0.62], ["N", 0.152, 0.2389, 0.8947], ["Hf", 0.5037, 0.3592, 0.6323], ["O", 0.0171, 0.5661, 0.7291], ["O", 0.8537, 0.3805, 0.4905], ["O", 0.3913, 0.2616, 0.8896], ["O", 0.0274, 0.3369, 0.9592], ["Hf", 0.9681, 0.2027, 0.6818], ["N", 0.6488, 0.8997, 0.8429], ["Ga", 0.7098, 0.2111, 0.8853], ["O", 0.0359, 0.819, 0.5458], ["Ga", 0.4887, 0.146, 0.8856], ["Ga", 0.3932, 0.9558, 0.6821], ["N", 0.2636, 0.1144, 0.819], ["O", 0.6408, 0.389, 0.5291], ["O", 0.3565, 0.023, 0.6323], ["N", 0.5274, 0.2385, 0.5928], ["O", 0.278, 0.9237, 0.5583], ["Ga", 0.7688, 0.7311, 0.5558], ["N", 0.1583, 0.9468, 0.9049], ["N", 0.9021, 0.7866, 0.8863], ["N", 0.4335, 0.9225, 0.4912], ["Hf", 0.0576, 0.4636, 0.5636], ["Hf", 0.9412, 0.6837, 0.7684], ["Ga", 0.2663, 0.2728, 0.5567], ["N", 0.7575, 0.1056, 0.8501], ["O", 0.8737, 0.7942, 0.9785], ["Hf", 0.9693, 0.6304, 0.8769], ["Ga", 0.8625, 0.4627, 0.7969], ["N", 0.1115, 0.9842, 0.7595], ["N", 0.8955, 0.1016, 0.7801], ["O", 0.6513, 0.632, 0.8207], ["Hf", 0.2099, 0.2992, 0.6693], ["O", 0.0214, 0.2866, 0.5561], ["Hf", 0.6514, 0.0363, 0.8063], ["Ga", 0.6196, 0.2458, 0.5449], ["O", 0.6547, 0.4242, 0.6534], ["O", 0.9481, 0.5855, 0.8193], ["Ga", 0.8082, 0.1225, 0.5991]]}, "structure_after_r2scan": {"lattice_angstrom": [[12.219, 0.0, 0.0], [0.0, 12.219, 0.0], [0.0, 0.0, 33.555]], "sites_fractional": [["In", 0.9788, 0.0214, 0.4463], ["In", 0.2825, 0.2599, 0.4626], ["In", 0.9724, 0.4684, 0.4522], ["In", 0.3005, 0.8137, 0.4598], ["In", 0.5296, 0.0316, 0.4571], ["In", 0.7299, 0.2442, 0.4621], ["In", 0.4852, 0.5008, 0.4503], ["In", 0.758, 0.773, 0.4655], ["As", 0.1291, 0.3617, 0.4131], ["As", 0.3857, 0.1339, 0.4103], ["As", 0.1307, 0.8842, 0.4131], ["As", 0.3717, 0.6455, 0.4101], ["As", 0.6251, 0.3778, 0.4115], ["As", 0.8582, 0.1452, 0.4024], ["As", 0.6306, 0.8788, 0.4121], ["As", 0.8739, 0.6318, 0.4136], ["In", 0.0043, 0.2529, 0.3625], ["In", 0.2524, 0.0033, 0.3655], ["In", 0.0077, 0.7515, 0.3669], ["In", 0.2485, 0.5027, 0.367], ["In", 0.5051, 0.2557, 0.3633], ["In", 0.7501, 0.9978, 0.3632], ["In", 0.5055, 0.7558, 0.3645], ["In", 0.7542, 0.506, 0.3656], ["As", 0.125, 0.125, 0.3186], ["As", 0.375, 0.375, 0.3186], ["As", 0.125, 0.625, 0.3186], ["As", 0.375, 0.875, 0.3186], ["As", 0.625, 0.125, 0.3186], ["As", 0.875, 0.375, 0.3186], ["As", 0.625, 0.625, 0.3186], ["As", 0.875, 0.875, 0.3186], ["In", 0.0, 0.0, 0.2731], ["In", 0.25, 0.25, 0.2731], ["In", 0.0, 0.5, 0.2731], ["In", 0.25, 0.75, 0.2731], ["In", 0.5, 0.0, 0.2731], ["In", 0.75, 0.25, 0.2731], ["In", 0.5, 0.5, 0.2731], ["In", 0.75, 0.75, 0.2731], ["As", 0.125, 0.375, 0.2276], ["As", 0.375, 0.125, 0.2276], ["As", 0.125, 0.875, 0.2276], ["As", 0.375, 0.625, 0.2276], ["As", 0.625, 0.375, 0.2276], ["As", 0.875, 0.125, 0.2276], ["As", 0.625, 0.875, 0.2276], ["As", 0.875, 0.625, 0.2276], ["In", 0.0, 0.25, 0.1821], ["In", 0.25, 0.0, 0.1821], ["In", 0.0, 0.75, 0.1821], ["In", 0.25, 0.5, 0.1821], ["In", 0.5, 0.25, 0.1821], ["In", 0.75, 0.0, 0.1821], ["In", 0.5, 0.75, 0.1821], ["In", 0.75, 0.5, 0.1821], ["As", 0.125, 0.125, 0.1366], ["As", 0.375, 0.375, 0.1366], ["As", 0.125, 0.625, 0.1366], ["As", 0.375, 0.875, 0.1366], ["As", 0.625, 0.125, 0.1366], ["As", 0.875, 0.375, 0.1366], ["As", 0.625, 0.625, 0.1366], ["As", 0.875, 0.875, 0.1366], ["In", 0.0017, 0.9917, 0.0876], ["In", 0.2516, 0.249, 0.093], ["In", 0.0013, 0.4961, 0.0952], ["In", 0.2465, 0.7524, 0.09], ["In", 0.5076, 0.9963, 0.0885], ["In", 0.7434, 0.2511, 0.0879], ["In", 0.4956, 0.5059, 0.0914], ["In", 0.7393, 0.7601, 0.0913], ["As", 0.1062, 0.3562, 0.0511], ["As", 0.3781, 0.1326, 0.0451], ["As", 0.1231, 0.8626, 0.0379], ["As", 0.3704, 0.6285, 0.0439], ["As", 0.6105, 0.3811, 0.0427], ["As", 0.8587, 0.101, 0.039], ["As", 0.6064, 0.858, 0.0376], ["As", 0.9012, 0.6451, 0.0547], ["In", 0.0116, 0.2077, 0.0025], ["In", 0.2408, 0.0166, 0.0013], ["In", 0.0241, 0.6944, 0.9905], ["In", 0.2344, 0.4848, 0.0116], ["In", 0.4411, 0.2859, 0.995], ["In", 0.7796, 0.9283, 0.9952], ["In", 0.4291, 0.7784, 0.9851], ["In", 0.7538, 0.5343, 0.0206], ["O", 0.1208, 0.4539, 0.6233], ["O", 0.2036, 0.2389, 0.6076], ["N", 0.126, 0.1298, 0.6693], ["O", 0.3398, 0.5822, 0.5492], ["Hf", 0.6648, 0.425, 0.9442], ["O", 0.7746, 0.225, 0.5633], ["Hf", 0.7535, 0.492, 0.5267], ["Ga", 0.5328, 0.8721, 0.5364], ["O", 0.4175, 0.5664, 0.7046], ["O", 0.8219, 0.5484, 0.8912], ["Ga", 0.4641, 0.4011, 0.8901], ["Ga", 0.386, 0.0008, 0.8196], ["O", 0.1598, 0.5804, 0.9674], ["Hf", 0.7767, 0.0061, 0.515], ["Hf", 0.0214, 0.5129, 0.6706], ["Hf", 0.2615, 0.7405, 0.5619], ["O", 0.4283, 0.6254, 0.9491], ["O", 0.9037, 0.0533, 0.7035], ["Hf", 0.7939, 0.7128, 0.9344], ["N", 0.4397, 0.9924, 0.8742], ["O", 0.9669, 0.0367, 0.9024], ["Ga", 0.703, 0.505, 0.859], ["Hf", 0.9082, 0.416, 0.9305], ["N", 0.1284, 0.6163, 0.5687], ["O", 0.3339, 0.4307, 0.473], ["O", 0.5546, 0.5651, 0.501], ["Hf", 0.0437, 0.953, 0.5439], ["Hf", 0.2363, 0.5288, 0.5056], ["O", 0.274, 0.7692, 0.9498], ["Hf", 0.7536, 0.7626, 0.8395], ["N", 0.3135, 0.5993, 0.7958], ["Ga", 0.16, 0.9934, 0.8152], ["Ga", 0.7832, 0.1206, 0.74], ["Ga", 0.672, 0.5816, 0.7671], ["Hf", 0.2416, 0.7153, 0.8276], ["Hf", 0.5149, 0.6859, 0.6953], ["Ga", 0.8881, 0.2627, 0.5276], ["O", 0.4496, 0.7552, 0.5572], ["N", 0.3597, 0.5196, 0.8863], ["O", 0.8167, 0.425, 0.9786], ["O", 0.8845, 0.4703, 0.5614], ["Hf", 0.9181, 0.0735, 0.8433], ["O", 0.4971, 0.818, 0.925], ["O", 0.6126, 0.0942, 0.9145], ["O", 0.8355, 0.7726, 0.7904], ["Hf", 0.1851, 0.9883, 0.6345], ["Hf", 0.4761, 0.1451, 0.728], ["N", 0.1343, 0.2148, 0.7526], ["N", 0.484, 0.9946, 0.5664], ["O", 0.2709, 0.8702, 0.8053], ["Hf", 0.2783, 0.2965, 0.7637], ["Ga", 0.2995, 0.5653, 0.7399], ["N", 0.2302, 0.4282, 0.7308], ["O", 0.1456, 0.6583, 0.8773], ["O", 0.3383, 0.3806, 0.6423], ["O", 0.4834, 0.4159, 0.8295], ["O", 0.0213, 0.9411, 0.8329], ["O", 0.8532, 0.921, 0.4733], ["O", 0.4085, 0.8019, 0.6771], ["N", 0.6474, 0.2058, 0.7524], ["O", 0.6281, 0.4367, 0.7514], ["O", 0.8731, 0.5208, 0.6546], ["Ga", 0.0622, 0.1937, 0.5954], ["Hf", 0.0219, 0.7226, 0.5958], ["Ga", 0.3417, 0.4817, 0.8305], ["O", 0.4436, 0.266, 0.7721], ["Ga", 0.1127, 0.0812, 0.9141], ["Ga", 0.279, 0.2192, 0.8556], ["O", 0.2891, 0.3542, 0.9729], ["O", 0.3653, 0.9529, 0.9654], ["N", 0.1549, 0.8289, 0.609], ["O", 0.9889, 0.8191, 0.7348], ["O", 0.82, 0.5571, 0.7576], ["O", 0.7425, 0.4004, 0.8211], ["O", 0.7973, 0.6435, 0.5061], ["Hf", 0.1522, 0.8299, 0.7449], ["O", 0.2275, 0.6933, 0.7196], ["N", 0.3204, 0.213, 0.709], ["Hf", 0.2247, 0.7464, 0.6611], ["N", 0.6371, 0.1212, 0.4989], ["Ga", 0.0155, 0.8887, 0.8867], ["Hf", 0.2837, 0.5004, 0.6022], ["Ga", 0.9613, 0.9775, 0.7474], ["N", 0.1973, 0.9038, 0.6887], ["Hf", 0.5009, 0.6529, 0.8989], ["O", 0.5962, 0.6899, 0.7445], ["N", 0.7696, 0.3242, 0.911], ["N", 0.3057, 0.1762, 0.5177], ["O", 0.1025, 0.7239, 0.7929], ["O", 0.536, 0.2687, 0.6842], ["Hf", 0.5853, 0.3175, 0.7975], ["O", 0.025, 0.4514, 0.8852], ["N", 0.5901, 0.4992, 0.8962], ["O", 0.3516, 0.74, 0.8763], ["O", 0.5259, 0.3392, 0.9463], ["N", 0.2237, 0.4124, 0.5523], ["N", 0.2437, 0.3552, 0.8248], ["Ga", 0.0765, 0.4113, 0.7425], ["O", 0.847, 0.6997, 0.5999], ["O", 0.6904, 0.0607, 0.6159], ["Hf", 0.3274, 0.892, 0.911], ["O", 0.9462, 0.6078, 0.9414], ["O", 0.0788, 0.6637, 0.654], ["Hf", 0.6731, 0.3324, 0.7071], ["O", 0.7237, 0.8801, 0.9392], ["Ga", 0.0029, 0.2154, 0.7798], ["O", 0.0047, 0.2077, 0.8401], ["O", 0.4987, 0.0438, 0.7869], ["O", 0.862, 0.1505, 0.4922], ["O", 0.4645, 0.4865, 0.5965], ["O", 0.5173, 0.0449, 0.6776], ["N", 0.0457, 0.3481, 0.6892], ["O", 0.6643, 0.7185, 0.8933], ["O", 0.6982, 0.5982, 0.9648], ["N", 0.6736, 0.5858, 0.5715], ["Hf", 0.509, 0.6009, 0.5549], ["O", 0.2413, 0.6995, 0.5008], ["Hf", 0.3498, 0.0142, 0.5317], ["O", 0.0744, 0.4925, 0.5016], ["O", 0.8178, 0.2547, 0.7037], ["O", 0.9307, 0.1834, 0.6239], ["N", 0.6861, 0.844, 0.5267], ["O", 0.6331, 0.6609, 0.6567], ["O", 0.0761, 0.026, 0.4948], ["N", 0.1422, 0.1313, 0.969], ["Hf", 0.5336, 0.0776, 0.6162], ["O", 0.589, 0.2156, 0.847], ["Hf", 0.6071, 0.9229, 0.8988], ["Hf", 0.2616, 0.6248, 0.9225], ["Hf", 0.2063, 0.0801, 0.7212], ["Hf", 0.7364, 0.5714, 0.6287], ["O", 0.1065, 0.0539, 0.5857], ["Hf", 0.0886, 0.3445, 0.8482], ["O", 0.7249, 0.9862, 0.7572], ["O", 0.3615, 0.0115, 0.73], ["N", 0.8859, 0.0091, 0.5595], ["N", 0.9946, 0.3717, 0.7895], ["Ga", 0.18, 0.2757, 0.9462], ["O", 0.3073, 0.6601, 0.6193], ["N", 0.1603, 0.2279, 0.8929], ["Hf", 0.5067, 0.3586, 0.6318], ["O", 0.0223, 0.5587, 0.7294], ["O", 0.8559, 0.3767, 0.4879], ["O", 0.4003, 0.2543, 0.8881], ["O", 0.0286, 0.3276, 0.9558], ["Hf", 0.9682, 0.1962, 0.6814], ["N", 0.6508, 0.8899, 0.8411], ["Ga", 0.7147, 0.1979, 0.8855], ["O", 0.9969, 0.7998, 0.5452], ["Ga", 0.494, 0.1366, 0.8831], ["Ga", 0.3955, 0.9492, 0.6812], ["N", 0.2695, 0.1018, 0.8194], ["O", 0.654, 0.3601, 0.5181], ["O", 0.3428, 0.0133, 0.6327], ["N", 0.5314, 0.2358, 0.5923], ["O", 0.2376, 0.9005, 0.5411], ["Ga", 0.7576, 0.7236, 0.5549], ["N", 0.1664, 0.9368, 0.8982], ["N", 0.9011, 0.7738, 0.8828], ["N", 0.4247, 0.9177, 0.489], ["Hf", 0.0525, 0.4624, 0.5628], ["Hf", 0.9503, 0.6779, 0.768], ["Ga", 0.2626, 0.2686, 0.5572], ["N", 0.7614, 0.0895, 0.851], ["O", 0.8807, 0.7942, 0.978], ["Hf", 0.9804, 0.621, 0.8777], ["Ga", 0.8689, 0.4567, 0.7962], ["N", 0.1142, 0.9873, 0.7612], ["N", 0.9022, 0.1, 0.7792], ["O", 0.6757, 0.6188, 0.8218], ["Hf", 0.2138, 0.2953, 0.6711], ["O", 0.0195, 0.2848, 0.5538], ["Hf", 0.655, 0.0282, 0.8058], ["Ga", 0.6222, 0.2301, 0.545], ["O", 0.6544, 0.4263, 0.6516], ["O", 0.9411, 0.5824, 0.8215], ["Ga", 0.8196, 0.1051, 0.5956]]}, "definitions": "The barrier for holes is the channel's valence edge less the insulator's, and that for electrons is the insulator's conduction edge less the channel's. By our own rule, the glass's valence edge passes over one filled level for every 20 anions, which in oxides usually puts it 0.2 to 0.7 eV under the highest, and with nitrogen can put it further. Its conduction edge passes over up to as many empty levels that are spread over fewer than ten atoms.", "run_times": ["r²SCAN and HSE06 on the channel's crystal in our DFT code (8 atoms): 52 s on 16 vCPUs (AMD EPYC).", "melt, quench and vibrations of the glass with PET-MAD, 6 runs (110 atoms): 937 to 1,235 s each on 4 vCPUs (Intel Xeon).", "r²SCAN relaxation of the glass in our DFT code, 6 runs (110 atoms): 159 to 661 s each on 16 vCPUs (AMD EPYC, Intel Xeon).", "levels of the glass in our DFT code, once with HSE06 and twice with dielectric-dependent PBE0, 6 runs (110 atoms): 504 to 989 s each on 16 vCPUs (AMD EPYC, Intel Xeon).", "melt and quench of the insulator on the channel with PET-MAD, 10 runs (265 atoms): 1,214 to 2,891 s each on 16 vCPUs (AMD EPYC).", "r²SCAN relaxation of the stack in our DFT code, 10 runs (265 atoms): 368 to 1,745 s each on 16 vCPUs (AMD EPYC, Intel Xeon)."]}